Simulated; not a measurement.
{"formula": "Rb2U3O8(IO3)4", "space_group": "P-1", "property": "band gap", "method": {"name": "HSE06, without phonons or spin–orbit coupling, but for the values that name the coupling", "program": "dft"}, "notes": ["The change that spin–orbit coupling makes to the gap is from HSE06 made self-consistent with it.", "Coordinates of k are in the reciprocal axes of the conventional cell."], "values": {"band_gap_eV": 4.05, "gap_type": "direct", "valence_top_at": "zone-boundary point k = (0.5, 0, −0.5)", "conduction_bottom_at": "zone-boundary point k = (0.5, 0, −0.5)", "least_direct_gap_eV": 4.05, "band_gap_with_spin_orbit_eV": 3.6, "gap_type_with_spin_orbit": "indirect", "least_direct_gap_with_spin_orbit_eV": 3.69}, "structure": {"cell": {"a": 7.079, "b": 8.012, "c": 9.163, "alpha": 91.17, "beta": 104.8, "gamma": 91.85}, "sites": [["Rb", "2i", 0.2449, 0.593, 0.8482], ["U", "1a", 0, 0, 0], ["U", "2i", 0.4508, 0.0798, 0.8063], ["I", "2i", 0.1227, 0.8014, 0.3784], ["I", "2i", 0.2981, 0.3496, 0.4397], ["O", "2i", 0.0491, 0.2131, 0.0686], ["O", "2i", 0.0493, 0.2847, 0.4438], ["O", "2i", 0.1092, 0.1092, 0.7146], ["O", "2i", 0.099, 0.6009, 0.2854], ["O", "2i", 0.2278, 0.9147, 0.2391], ["O", "2i", 0.3089, 0.9845, 0.9858], ["O", "2i", 0.3506, 0.5228, 0.5746], ["O", "2i", 0.426, 0.87, 0.7267], ["O", "2i", 0.4309, 0.1882, 0.5581], ["O", "2i", 0.4724, 0.2932, 0.8782]], "relaxed_in": "r²SCAN", "starting_structure": "a measured one from the Crystallography Open Database"}, "ground_state": {"method": "r²SCAN", "program": "dft", "energy_above_hull_meV_per_atom": 0, "band_gap_eV": 2.36, "band_gap_with_spin_orbit_eV": 1.92, "magnetic_order": "none"}, "notes_on_the_results": {"notes": ["The conduction bands are as low at the zone-boundary point k = (−0.5, 0.5, 0.5), to within 0.01 eV.", "A uranyl group also absorbs light from about 2.5 eV (Skrodzki et al., 2018, Sci. Rep. 8, 11629), by an excitation within the group, which a band gap leaves out."]}, "run_times": {"this_property": ["HSE06 single point with band energies (29 atoms, 24 k-points, bands at 6 k-points): 4.2 min on 32 vCPUs (AMD EPYC).", "HSE06 single point with band energies (29 atoms, 8 k-points, bands at 1 k-point): 2.4 min on 16 vCPUs (AMD EPYC).", "HSE06+SOC single point with band energies (29 atoms, 8 k-points, bands at 1 k-point): 15 min on 32 vCPUs (AMD EPYC).", "Together these used 11 vCPU-hours."]}}